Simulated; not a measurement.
{"formula": "La2O2Se", "space_group": "I4/mmm", "property": "refractive index and optical absorption", "method": {"name": "r²SCAN by independent particles, moved to HSE06's gap, without excitons, local fields, phonons or spin–orbit coupling", "program": "dft", "known_error": "In our tests on 54 crystals with direct gaps over 1.2 eV, it missed the refractive index measured below the gap by 3% on average, while Abbe numbers were about a quarter too high, and absorption near the edge was often only half the measured."}, "notes": ["r²SCAN misplaces the f levels of La, so the transitions from or to them are unreliable.", "The onsets share the error of HSE06's gap. In our tests on 150 semiconductors to which it gave 1 to 4 eV, HSE06 missed the measured gap by 0.3 eV on average, and was up to about 1 eV too narrow in ionic ones.", "The remaining notes are on the crystal's structure and ground state.", "The gap in r²SCAN is typically 20 to 30% too narrow, by our tests."], "caution": "Some of these results are doubtful; see the notes after them.", "values": {"refractive_index_at_long_wavelengths": 2.3, "electronic_permittivity": 5.3, "refractive_index_at_589_nm": 2.4, "refractive_index_at_589_nm_by_polarisation": {"across c": 2.45, "along c": 2.32}, "birefringence_at_long_wavelengths": 0.101, "birefringence_at_589_nm": 0.13, "abbe_number": 17, "onset_of_direct_absorption_at_1_per_μm_eV": 3.57, "onset_above_band_gap_eV": 0.12, "onset_of_direct_absorption_at_10_per_μm_eV": 3.81, "direct_absorption_at_589_nm_per_μm": 0, "efficiency_of_an_ideal_solar_cell_0.5_μm_thick_by_direct_absorption_percent": 0.9}, "structure": {"cell": {"a": 4.024, "c": 12.777}, "sites": [["La", "4e", 0, 0, 0.3473], ["O", "4d", 0, 0.5, 0.25], ["Se", "2a", 0, 0, 0]], "relaxed_in": "r²SCAN", "starting_structure": "a calculated one from the Alexandria database"}, "ground_state": {"method": "r²SCAN", "program": "dft", "energy_above_hull_meV_per_atom": 0, "magnetic_order": "none"}, "notes_on_the_results": {"notes": ["Every transition is moved up by 0.57 eV, which makes the least direct gap 3.57 eV, as in HSE06. The band gap in HSE06 is 3.45 eV, and without phonons nothing is absorbed between the two.", "The transition across r²SCAN's least direct gap, at Γ, is allowed: its Kane energy 2|p|²/m is 1.48 eV, as a mean over polarisations (2.2 across c and 0.00 along c). That is summed over the 2 transitions within about 0.03 eV of the lowest.", "Some polarisation reaches 1 per μm at 3.57 eV, and at 4.09 eV all of them do, a spread of 0.53 eV. By axis, it is first reached at 3.57 eV across c and 4.09 eV along c.", "Up to 11 eV, the mean ε₂, smoothed by 0.1 eV, has peaks of 9.7 at 5.5 eV, 7.6 at 7.1 eV, 7.0 at 7.7 eV and 5.5 at 10.2 eV.", "Spin–orbit coupling, which is left out, narrows the least direct gap by 0.15 eV, and may move the onsets by as much."]}, "run_times": {"this_property": ["HSE06 single point with band energies (5 atoms, 147 k-points, bands at 3 k-points): 13 s on 16 vCPUs (AMD EPYC).", "r²SCAN single point with independent-particle optics (5 atoms, 147 k-points, 70 bands, k·p interpolation between the k-points): 20 s on 4 vCPUs (AMD EPYC).", "r²SCAN single point with independent-particle optics (5 atoms, 147 k-points, 1 k-point for the optics, 34 empty bands): 6 s on 4 vCPUs (AMD EPYC).", "Together these used 5.2 vCPU-minutes."]}}